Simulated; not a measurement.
{"series": "SiCl4* → SiCl3* + Cl* on MnP-type RhSi(011)", "what_changes": "the layer that covers the face", "about": "These values are gathered from the members' own records, and the series may have further members that aren't given here. A pair of members is compared in the methods that have both. The methods disagree on it if two put it in opposite orders, each by more than any stated margin, and it's otherwise too close to tell if one is within that margin. Signs are counted likewise. A percentage is null where the mean size is within the margin. Agreement between methods doesn't show that they're right.", "quantities": [{"quantity": "the top above the free molecule, in eV", "methods_and_checks": ["Plane-wave PAW DFT. rev-vdW-DF2 made the structures and vibrations, from starts that learned potentials proposed, and r²SCAN+rVV10, optB88-vdW and RPBE are single points on those structures. optB88-vdW is close kin to rev-vdW-DF2, so their agreement shows little. RPBE has no dispersion, so it binds large fragments too weakly, to the slab and to each other. A star marks what is adsorbed. Energies are electronic, with no zero-point energy unless they say so. PET-MAD ran with D3 dispersion. A covered cell keeps its whole layer, and no barrier to getting through that is counted. Against 15 barriers of small molecules on Ru, Rh, Ir and NiAl, derived from measurements (three are those of functionals that match molecular beams, one of them RPBE), the mean absolute error was 0.41 eV (46% of the mean size) in rev-vdW-DF2, 0.50 (55%) in r²SCAN+rVV10, 0.35 (39%) in optB88-vdW and 0.16 (18%) in RPBE. On average rev-vdW-DF2 put the 7 from the gas 0.56 eV (77%) too low, the 5 splittings on the surface 0.29 eV (31%) too low and the 3 recombinations 0.28 eV (22%) too high. In rev-vdW-DF2, 29 differences between them of over 0.2 eV (0.87 on average) were 58% off, and 86% had the right sign. So rev-vdW-DF2 missed our pass mark (0.2 eV and 25%, with differences under 50% off and 85% right in sign). RPBE met it. Trends between faces are barely tested. No measured case had a halogen, a precursor or a large ligand, or was on Mo or a silicide. That check is of clean faces. Among spectators only two values were checked, water's binding among O on Ru and CO's barrier to burning among O on Rh (with 0.44 of a layer, against the measured 0.5), and the mean absolute error was 0.18 eV (20% of the mean size) in rev-vdW-DF2, 0.33 (37%) in r²SCAN+rVV10, 0.18 (21%) in optB88-vdW and 0.27 (30%) in RPBE. These are too few for a pass."], "members": [{"member": "none", "rev-vdW-DF2": 0.45, "r²SCAN+rVV10": 0.51, "optB88-vdW": 0.33, "RPBE": 1.44}, {"member": "PF3*, 6 in the cell, or 3.8 a nm²", "rev-vdW-DF2": 0.91, "r²SCAN+rVV10": 0.88, "optB88-vdW": 0.71, "RPBE": 2.58}, {"member": "F*, 16 in the cell, or 10.1 a nm²", "note": "The saddle's mode hardly changes the reacting Si–Cl distance, so it's mainly another motion, such as a turn, a slide or an approach to the slab. Its own record lists doubts. ", "r²SCAN+rVV10": 1.71, "optB88-vdW": 1.42, "RPBE": 2.97}, {"member": "Si*, 20 in the cell, or 12.6 a nm²", "note": "The saddle's mode hardly changes the reacting Si–Cl distance, so it's mainly another motion, such as a turn, a slide or an approach to the slab. Its own record lists doubts.", "rev-vdW-DF2": 0.03, "r²SCAN+rVV10": 0.11, "optB88-vdW": -0.07, "RPBE": 1.12}, {"member": "Rh*, 32 in the cell, or 20.2 a nm²", "note": "The saddle's mode hardly changes the reacting Si–Cl distance, so it's mainly another motion, such as a turn, a slide or an approach to the slab.", "rev-vdW-DF2": -0.68, "r²SCAN+rVV10": -0.91, "optB88-vdW": -0.7, "RPBE": 0.67}]}]}